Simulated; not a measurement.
{"formula": "C36H38N4O2", "space_group": "C2", "property": "relaxed structure and formation energy", "method": {"name": "r²SCAN+rVV10", "program": "dft", "known_error": "On molecular and organic crystals with hydrogen in our tests, none with a Hubbard U, it put 14 formation energies 0.1 eV per atom below their measured enthalpies, and made volumes 5% too small, on average. Its competing phases and elements may have used any of our builds. Put on one zero, their energies agreed within 0.13 meV per atom in nine of ten, but about one magnetic run in fifty ended in another state."}, "notes": ["The hull is built from a list of measured and predicted phases of these elements, in the same method. Most of those were relaxed by a learned potential and then loosely by DFT, which in a few left the potential's cell as it was.", "The formation energy leaves out zero-point energy, which matters with so much hydrogen, and in our tests those of compounds rich in N–H bonds lay 0.06 to 0.19 eV per atom below their measured enthalpies.", "The cohesive energy is relative to free atoms, and not to free molecules.", "An organic compound can lie far above the hull and still keep, since its bonds change only over high barriers.", "The groups are judged by their atoms' distances, and leave out bonds to metals.", "A label such as C1 counts that element's sites, in the structure's order.", "The formation energy is relative to graphite, H₂ molecules, O₂ molecules and N₂ molecules.", "Our list of phases has no other structure of this formula, so none was compared.", "In a crystal of molecules, the gap in r²SCAN+rVV10 was typically 35 to 45% narrower than by G₀W₀ in our tests."], "structure": {"cell": {"a": 16.207, "b": 9.35, "c": 10.056, "beta": 110.35}, "sites": [["C", "4c", 0.0127, 0, 0.2567], ["C", "4c", 0.0247, 0.1474, 0.2806], ["C", "4c", 0.0487, 0.5756, 0.0214], ["C", "4c", 0.0518, 0.9252, 0.6983], ["C", "4c", 0.0612, 0.9267, 0.1834], ["C", "4c", 0.0802, 0.2245, 0.2296], ["C", "4c", 0.0942, 0.471, 0.9764], ["C", "4c", 0.0967, 0.6885, 0.1072], ["C", "4c", 0.104, 0.5023, 0.6234], ["C", "4c", 0.1147, 0.008, 0.1282], ["C", "4c", 0.1205, 0.6407, 0.5564], ["C", "4c", 0.1231, 0.1538, 0.1499], ["C", "4c", 0.1435, 0.7634, 0.664], ["C", "4c", 0.1568, 0.9083, 0.6012], ["C", "4c", 0.185, 0.4791, 0.01], ["C", "4c", 0.1878, 0.6962, 0.1405], ["C", "4c", 0.1936, 0.6181, 0.4959], ["C", "4c", 0.2314, 0.5931, 0.0904], ["H", "4c", 0.0114, 0.2001, 0.6608], ["H", "4c", -0.0022, 0.7425, 0.1858], ["H", "4c", 0.0499, 0.5129, 0.6636], ["H", "4c", 0.0576, 0.3832, 0.9125], ["H", "4c", 0.0605, 0.672, 0.4696], ["H", "4c", 0.0888, 0.3387, 0.248], ["H", "4c", 0.0892, 0.4146, 0.5468], ["H", "4c", 0.1402, 0.9057, 0.4863], ["H", "4c", 0.1472, 0.9556, 0.064], ["H", "4c", 0.1629, 0.4732, 0.713], ["H", "4c", 0.1632, 0.2138, 0.1032], ["H", "4c", 0.1733, 0.5379, 0.4119], ["H", "4c", 0.2025, 0.7324, 0.7528], ["H", "4c", 0.2096, 0.7153, 0.4496], ["H", "4c", 0.2224, 0.9528, 0.6511], ["H", "4c", 0.1978, 0.1001, 0.8812], ["H", "4c", 0.2192, 0.3967, 0.9735], ["H", "4c", 0.2248, 0.7801, 0.2102], ["H", "4c", 0.2538, 0.5805, 0.578], ["O", "4c", 0.0952, 0.0044, 0.6308], ["N", "4c", 0.0506, 0.7824, 0.1632], ["N", "4c", 0.0733, 0.7927, 0.7207]], "relaxed_in": "r²SCAN+rVV10", "before_relaxation": {"source": "a measured one from the Crystallography Open Database", "space_group": "C2", "cell": {"a": 16.515, "b": 9.329, "c": 10.575, "beta": 109.12}, "sites": [["C", "4c", 0.0132, 0, 0.2519], ["C", "4c", 0.0272, 0.1482, 0.2723], ["C", "4c", 0.048, 0.5762, 0.0204], ["C", "4c", 0.0509, 0.9272, 0.701], ["C", "4c", 0.06, 0.9246, 0.1815], ["C", "4c", 0.0838, 0.2212, 0.2216], ["C", "4c", 0.0929, 0.4748, 0.9721], ["C", "4c", 0.0946, 0.6842, 0.108], ["C", "4c", 0.1076, 0.5055, 0.6253], ["C", "4c", 0.1144, 0.0028, 0.1276], ["C", "4c", 0.1222, 0.6446, 0.5603], ["C", "4c", 0.1252, 0.1483, 0.1474], ["C", "4c", 0.1423, 0.7702, 0.6591], ["C", "4c", 0.1499, 0.9179, 0.5989], ["C", "4c", 0.182, 0.4803, 0.0065], ["C", "4c", 0.1843, 0.6876, 0.143], ["C", "4c", 0.1949, 0.6285, 0.4991], ["C", "4c", 0.2269, 0.5873, 0.0906], ["H", "4c", 0.0023, 0.1996, 0.6785], ["H", "4c", 0.005, 0.7443, 0.191], ["H", "4c", 0.058, 0.5164, 0.6558], ["H", "4c", 0.0622, 0.4006, 0.9147], ["H", "4c", 0.0682, 0.6679, 0.4861], ["H", "4c", 0.0937, 0.3208, 0.2382], ["H", "4c", 0.097, 0.4274, 0.5599], ["H", "4c", 0.1329, 0.9116, 0.5001], ["H", "4c", 0.144, 0.9541, 0.077], ["H", "4c", 0.1586, 0.4834, 0.7019], ["H", "4c", 0.1615, 0.1989, 0.1095], ["H", "4c", 0.1777, 0.5589, 0.4256], ["H", "4c", 0.1969, 0.7493, 0.7331], ["H", "4c", 0.206, 0.7214, 0.4648], ["H", "4c", 0.2095, 0.9536, 0.6342], ["H", "4c", 0.2125, 0.0925, 0.8871], ["H", "4c", 0.2115, 0.4109, 0.9722], ["H", "4c", 0.216, 0.759, 0.2029], ["H", "4c", 0.2471, 0.5949, 0.568], ["O", "4c", 0.0927, 0.0118, 0.6377], ["N", "4c", 0.0487, 0.7783, 0.1632], ["N", "4c", 0.0728, 0.7944, 0.7177]]}}, "values": {"formation_energy_eV_per_atom": -0.086, "energy_above_hull_meV_per_atom": 158, "cohesive_energy_eV_per_atom": 4.98, "band_gap_eV": 2.74, "gap_is_direct": false, "least_direct_gap_eV": 2.76, "density_g_per_cm3": 1.3, "volume_Å3_per_atom": 8.93, "magnetic_order": "none", "covalent_groups_of_non_metals_per_formula_unit": {"C36H38N4O2": 1}, "dimensions_of_bonding": 0, "is_polar": true, "nearest_neighbours_Å": {"H–N": 1.03, "C–H": 1.08, "C–N": 1.29, "C–O": 1.36, "C–C": 1.38}, "neighbours": {"C1 and C3": "3 C at 1.39 to 1.49 Å", "C2, C6, C7, C10, C12, C15, C16 and C18": "1 H at 1.08 to 1.09 Å and 2 C at 1.38 to 1.40 Å (C–C–C 119 to 121°)", "C4": "1 N at 1.29 Å, 1 O at 1.36 Å and 1 C at 1.45 Å", "C5 and C8": "1 N at 1.37 to 1.39 Å and 2 C at 1.40 to 1.43 Å", "C9 and C17": "3 H at 1.09 Å and 1 C at 1.52 Å", "C11": "1 H at 1.10 Å and 3 C (2 at 1.52 and 1 at 1.53 Å)", "C13": "1 H at 1.10 Å, 1 N at 1.46 Å and 2 C at 1.53 and 1.54 Å", "C14": "2 H at 1.09 Å (110° apart), 1 O at 1.45 Å and 1 C at 1.54 Å (O–C–C 105°)", "H1, H3, H4, H5, H6, H7, H8, H9, H10, H11, H12, H13, H14, H15, H16, H17, H18 and H19": "1 C at 1.08 to 1.10 Å", "H2": "1 N at 1.03 Å, facing 1 N at 1.78 Å (N–H···N 139°)", "O": "2 C at 1.36 and 1.45 Å (106° apart)", "N1": "1 H at 1.03 Å and 2 C at 1.37 and 1.39 Å (C–N–C 129°)", "N2": "2 C at 1.29 and 1.46 Å (108° apart)"}, "lowest_mixture_of_other_formulas": [{"formula": "C", "share_of_atoms": 0.381}, {"formula": "CH4", "space_group": "I-43m", "share_of_atoms": 0.344, "formation_energy_eV_per_atom": -0.258, "structure_is_from": "the Materials Project"}, {"formula": "NH3·H2O", "space_group": "Pbca", "share_of_atoms": 0.175, "formation_energy_eV_per_atom": -0.675}, {"formula": "NH3", "space_group": "P2_13", "share_of_atoms": 0.1, "formation_energy_eV_per_atom": -0.365, "structure_is_from": "the Materials Project"}], "energy_above_that_mixture_meV_per_atom": 158}, "measured": ["Measured at 150 K: a = 16.515 Å, b = 9.329 Å, c = 10.575 Å and β = 109.12° (Doherty et al., Organometallics, 2006; COD 4075426). The relaxed volume is 7.2% smaller. In the measured cell, the relaxed fractional coordinates put every atom but H within 0.14 Å of its measured place, and every H within 0.28 Å. A measured place of H is often rough, above all where it was found with X-rays, which hardly see H and put it too near the atom that it is bonded to."], "notes_on_the_results": {"notes": ["DFT reaches this structure both by itself and after a learned potential has taken the relaxation's first steps. No distortion of lower symmetry was looked for, except any that an order of spins or orbitals brings, so the crystal may be unstable against one.", "Its volume ends 7% smaller than in the measured structure from which it began. The calculation leaves out thermal and zero-point expansion.", "The strongest bonds, judged by their lengths, form separate C₃₆H₃₈O₂N₄ groups, and the shortest contact between those is H–H at 2.15 Å. Between atoms other than H it is O–O at 3.29 Å.", "No moments survive from a start with parallel spins.", "The band gap is indirect, from the zone-boundary point k = (0.5, 0.5, −0.5) to the zone-boundary point k = (1, 0, −0.5). The least direct gap lies at the zone-boundary point k = (1, 0, −0.5). Here k is in the reciprocal axes of the conventional cell."]}, "run_times": {"relaxation_and_ground_state": ["The learned potential PET-MAD, first guess at the structure, which DFT may not use (80 atoms): 74 s on 4 vCPUs (AMD EPYC).", "r²SCAN+rVV10 single point, 2 runs (80 atoms, 15 k-points, spin-polarised): 22 to 27 s each on 16 vCPUs (AMD EPYC).", "r²SCAN+rVV10 relaxation, 5 runs (80 atoms): from 26 s (12 k-points, 8 steps) to 58 s (15 k-points, 14 steps) on 16 vCPUs (AMD EPYC), summing to 2.9 min.", "r²SCAN+rVV10 single point with band energies, 2 runs (80 atoms, 18 k-points): 33 s (bands at 45 k-points) and 38 s (bands at 33 k-points) on 16 vCPUs (AMD EPYC).", "Together these used 83 vCPU-minutes."]}}